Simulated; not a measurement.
{"formula": "V2CoPd6", "space_group": "Fmmm", "property": "electric field gradients and quadrupole couplings", "method": {"name": "r²SCAN", "program": "our DFT code", "known_error": "In our tests on 74 crystals, none a known magnet or with a U, 83 quadrupole couplings lay typically 10% from the measured ones, but small ones can be far off, and in four salts with nearly degenerate d orbitals Fe's Mössbauer splittings were mostly 1.6 to 3 times too large."}, "notes": ["The gradients are for atoms at rest. Vzz is the tensor's principal value of largest size. A coupling is the size of eQVzz/h, for the isotope's tabulated quadrupole moment Q (Stone, IAEA, INDC(NDS)-0833, 2021). A site's number counts its element's sites in the structure's order.", "The gradients are those of the magnetic state, whose order, uneven filling of the orbitals or slight distortion can give a site a gradient or an asymmetry that the structure's symmetry forbids. Where it makes a site's atoms differ, the largest is given. An NQR line leaves out the hyperfine field of that order, which would split it.", "The remaining notes are on the crystal's structure and ground state.", "r²SCAN puts the magnetic metals Cr, Fe and Co too low in energy beside many of their compounds, so one that has been made can seem unstable, most of all where that element is among its competing phases.", "r²SCAN can give a metal moments that are too large, or that the real one lacks, and can choose the wrong order."], "caution": "Some of these results are doubtful; see the notes after them.", "values": {"sites": {"V": {"Vzz_1e21_V_per_m2": -1.24, "asymmetry": 0.22, "Vzz_axis": "along b", "isotope": "51V", "quadrupole_coupling_size_MHz": 1.56, "highest_NQR_line_MHz": 0.332}, "Co": {"Vzz_1e21_V_per_m2": -2.84, "asymmetry": 0.0, "isotope": "59Co", "quadrupole_coupling_size_MHz": 28.8, "highest_NQR_line_MHz": 6.18}, "Pd1": {"Vzz_1e21_V_per_m2": -4.28, "asymmetry": 0.37, "isotope": "105Pd", "quadrupole_coupling_size_MHz": 68.3, "highest_NQR_line_MHz": 20.0}, "Pd2": {"Vzz_1e21_V_per_m2": 4.25, "asymmetry": 0.78, "isotope": "105Pd", "quadrupole_coupling_size_MHz": 67.8, "highest_NQR_line_MHz": 18.6}}}, "structure": {"cell": {"a": 3.885, "b": 11.287, "c": 11.687}, "sites": [["V", "8i", 0, 0, 0.3405], ["Co", "4a", 0, 0, 0], ["Pd", "8h", 0, 0.3406, 0], ["Pd", "16m", 0, 0.1565, 0.1674]], "relaxed_in": "r²SCAN", "starting_structure": "a calculated one from the Alexandria database"}, "ground_state": {"method": "r²SCAN", "program": "our DFT code", "energy_above_hull_meV_per_atom": 23, "magnetic_order": "ferrimagnetic", "kind_of_order_is_decided_in_this_method": false}, "notes_on_the_results": {"notes": ["By Löwdin's projections, V's d orbitals hold 3.74 electrons, and dxy + dx²−y² − (dxz + dyz)/2 − dz² is −0.02, with z along the axis of Vzz. These counts move charge from anions to cations, so they compare only between sites with like neighbours, and to about 0.03 electron. A positive imbalance makes Vzz more positive, but uneven p orbitals, which aren't counted, often outweigh it.", "The gradient at Pd1 and Pd2 is what is left of large parts that cancel. In our repeats of gradients over 0.3 × 10²¹ V/m² that passed our other checks, our DFT code's and VASP's sizes differed by over a quarter at 3 of 36 sites of Pd and 12 of 55 of Pt.", "At Co, Pd1 and Pd2, a coarser mesh of k-points may change the gradient by up to a quarter, or by 0.04 × 10²¹ V/m² where it is small.", "The remaining notes are on the crystal's structure and ground state.", "The magnetic order is undecided, since the lowest states are too close to rank with confidence."]}, "run_times": {"this_property": ["Our DFT code, r²SCAN single point with electric field gradients, 2 runs (9 atoms, spin-polarised): 92 s (1,536 k-points) and 3.1 min (3,000 k-points) on 16 vCPUs (AMD EPYC).", "Our DFT code, r²SCAN single point (9 atoms, 648 k-points, spin-polarised): 57 s on 16 vCPUs (AMD EPYC).", "Together these used 89 vCPU-minutes."]}}